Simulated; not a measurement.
{"formula": "Sn4SeS3", "space_group": "Pmn2_1", "property": "band gap", "method": {"name": "HSE06, without phonons or spin–orbit coupling, but for the values that name the coupling", "program": "dft", "known_error": "In our tests on 27 semiconductors to which it gave under 1 eV, HSE06 missed the measured gap by 0.2 eV on average."}, "notes": ["The change that spin–orbit coupling makes to the gap is from HSE06 made self-consistent with it.", "Coordinates of k are in the reciprocal axes of the conventional cell."], "caution": "The crystal's structure or ground state is in some doubt; see the notes after the results.", "structure": {"cell": {"a": 11.57, "b": 6.293, "c": 5.887}, "sites": [["Sn", "2a", 0, 0.2325, 0], ["Sn", "2a", 0, 0.7498, 0.479], ["Sn", "4b", 0.2429, 0.2361, 0.4988], ["Se", "2a", 0, 0.807, 0.9533], ["S", "2a", 0, 0.1576, 0.4505], ["S", "4b", 0.2499, 0.1709, 0.9473]], "relaxed_in": "r²SCAN+rVV10", "starting_structure": "a calculated one from the Alexandria database"}, "values": {"band_gap_eV": 0.77, "gap_type": "direct", "valence_top_at": "zone-boundary point k = (0, 0.5, 0)", "conduction_bottom_at": "zone-boundary point k = (0, 0.5, 0)", "least_direct_gap_eV": 0.77, "band_gap_with_spin_orbit_eV": 0.76, "least_direct_gap_with_spin_orbit_eV": 0.76}, "measured": ["Measured on SnS0.75Se0.25 (alloy, orthorhombic, Pnma): smallest direct gap 1.2 eV (film, UV-Vis transmission)."], "ground_state": {"method": "r²SCAN+rVV10", "program": "dft", "energy_above_hull_meV_per_atom": 65, "band_gap_eV": 0.5, "band_gap_with_spin_orbit_eV": 0.49, "magnetic_order": "none"}, "notes_on_the_results": {"notes": ["The remaining notes are on the crystal's structure and ground state.", "Another structure of this formula, one from OQMD in space group Pm, lies 61 meV per atom below the crystal."]}, "run_times": {"this_property": ["HSE06 single point with band energies (16 atoms, 75 k-points, bands at 5 k-points): 32 s on 32 vCPUs (AMD EPYC).", "HSE06 single point with band energies (16 atoms, 8 k-points, bands at 1 k-point): 24 s on 16 vCPUs (AMD EPYC).", "HSE06+SOC single point with band energies (16 atoms, 8 k-points, bands at 1 k-point): 47 s on 32 vCPUs (AMD EPYC).", "Together these used 49 vCPU-minutes."]}}